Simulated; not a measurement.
{"material": "amorphous Al₇₃Si₂₇ oxynitride with 47% N", "family": "silicate glasses and oxynitrides", "design": {"base": "Al", "second": "Si", "second_percent": 27, "third": null, "third_percent": 0, "fourth": null, "fourth_percent": 0, "nitrogen": 47}, "nominal_atomic_percent": {"Al": 31.41, "N": 26.78, "O": 30.19, "Si": 11.62}, "method": "One cell of this glass, which learned potentials quenched from the melt and DFT then relaxed. One cell's values scatter about the glass's. Springs kept the hot anions from pairing. So fast a quench leaves more disorder than a real glass has, and the composition may really crystallise or unmix. VASP then calculated the cells in r²SCAN+rVV10 at one k-point, without spin. A cell counts as relaxed if no force is over 0.15 eV/Å. A learned potential proposes how the ions follow a strain or a field, and directions in which it slides are pinned. That can leave one cell's modulus a fifth too high. The moduli are Voigt's averages, an upper bound. Neighbours are counted within 1.32 times the cation's usual distance to its three nearest anions, and their means are over the cations. The mean bond length averages each kind of bond's median. The formation energy is from the elements' crystals and molecules, whose runs had their own cutoff and k-meshes, with no correction. The electrons' responses are plain r²SCAN's. The spectrum is of independent electrons on a finer mesh, with the empty bands raised by HSE06's shift. Tauc's line is fitted where α is 30,000 to 200,000 per cm, and no gap is given where it ends well below the cells' lowest transitions. The index is at 633 nm, from ε∞ in a finite field, with that spectrum's dispersion.", "check_against_measurements": {"summary": "Against measurements on dense films and bulk glasses of oxides and oxynitrides, this method's mean error, and its root-mean-square error in a change, were: density 1% low and 5% (45 cases); Young's modulus 18% low and 21% (29 cases); index 1% high and 3% (34 cases); dielectric constant κ 3% low and 37% (76 cases); Tauc gap 13% low and 23% (31 cases, and 1 with no value). Over amorphous materials of all sorts, they were 1% high and 2% for 50 bond lengths, and 1% high and 13% for 53 coordination numbers. No formation energy or thermal conductivity was compared.", "properties": {"density": {"bar": "met", "least_change_taken_as_resolved": "12%"}, "Young's modulus": {"bar": "missed, with an error in a change of 21% (23% among films), against a bar of 11% and 64% for predicting no change", "least_change_taken_as_resolved": "26%"}, "refractive index": {"bar": "missed, with an error in a change of 4.1% among films, against a bar of 3.5% and 19% for predicting no change", "least_change_taken_as_resolved": "7%"}, "dielectric constant κ": {"bar": "missed, with an error in a change of 37% (45% among films), against a bar of 15% and 90% for predicting no change", "least_change_taken_as_resolved": "57%"}, "Tauc gap": {"bar": "missed, with an error in a change of 23%, against a bar of 9% and 39% for predicting no change", "least_change_taken_as_resolved": "26%"}, "mean bond length": {"bar": "missed, with an error in a change of 2.7% among films, against a bar of 2% and 22% for predicting no change", "least_change_taken_as_resolved": "4%"}, "mean coordination number": {"bar": "missed, with an error in a change of 13% (15% among films), against a bar of 10% and 69% for predicting no change", "least_change_taken_as_resolved": "17%"}}}, "atoms_in_the_cell": {"Al": 31, "N": 27, "O": 30, "Si": 12}, "density_g_per_cm3": 3.027, "youngs_modulus_gpa": 179.596, "mean_coordination": 4.163, "mean_bond_length_angstrom": 1.8, "formation_energy_ev_per_atom": -2.187, "static_dielectric_constant": 8.713, "refractive_index": 1.855, "tauc_gap_ev": 4.698, "bulk_modulus_gpa": 132.267, "shear_modulus_gpa": 70.502, "electronic_dielectric_constant": 3.358, "hse06_gap_between_levels_at_gamma_ev": 3.961, "failures": [], "structure_from_the_learned_potential": {"cubic_cell_side_angstrom": 10.39, "positions_angstrom": {"Al": [[6.172, 0.045, 7.685], [5.952, 2.045, 10.251], [8.77, 1.496, 6.817], [8.355, 0.419, 9.76], [3.498, 7.189, 4.06], [5.6, 7.181, 1.611], [9.529, 9.131, 7.942], [9.238, 7.166, 5.858], [0.637, 4.265, 9.73], [2.315, 1.193, 4.0], [6.087, 1.509, 5.02], [8.353, 3.396, 9.43], [10.308, 1.95, 1.086], [0.701, 1.408, 8.785], [8.933, 6.276, 8.877], [2.846, 0.671, 10.124], [0.75, 7.021, 3.06], [3.942, 8.171, 6.875], [0.906, 6.989, 7.854], [10.041, 2.849, 3.894], [9.729, 4.982, 1.542], [6.56, 7.999, 8.802], [3.767, 5.253, 7.279], [6.298, 8.426, 4.712], [9.82, 0.187, 3.933], [7.545, 4.21, 4.073], [7.911, 2.302, 2.227], [10.038, 8.217, 0.567], [4.299, 2.129, 1.804], [5.898, 5.098, 9.468], [1.682, 3.276, 5.709]], "N": [[7.022, 6.239, 8.386], [3.664, 0.819, 2.848], [9.64, 1.459, 2.675], [8.881, 4.012, 2.85], [4.186, 5.071, 9.032], [10.068, 7.798, 9.144], [4.159, 8.162, 2.504], [7.381, 7.475, 5.859], [8.643, 2.041, 0.223], [9.592, 0.554, 8.231], [1.156, 10.233, 4.314], [5.704, 10.146, 4.465], [3.745, 3.872, 2.014], [9.82, 5.881, 7.24], [5.95, 4.965, 3.503], [8.659, 9.472, 0.633], [9.24, 4.896, 10.018], [2.842, 7.02, 7.802], [6.084, 0.021, 1.68], [7.831, 4.786, 5.796], [1.662, 2.998, 3.823], [5.238, 5.381, 6.242], [6.102, 2.809, 1.573], [6.97, 7.876, 2.725], [9.582, 6.914, 1.803], [0.139, 8.424, 6.506], [1.812, 7.559, 4.47]], "O": [[3.45, 5.269, 4.166], [10.342, 3.762, 5.571], [1.143, 1.069, 0.121], [3.461, 6.985, 0.378], [6.577, 3.491, 9.336], [0.604, 3.612, 0.99], [7.091, 1.044, 6.507], [2.405, 1.632, 5.904], [5.832, 5.532, 0.904], [6.622, 0.756, 9.261], [6.321, 8.09, 0.201], [1.498, 5.757, 9.474], [0.874, 3.078, 8.521], [9.524, 6.677, 4.196], [4.643, 0.827, 7.17], [1.383, 5.452, 2.577], [7.719, 9.181, 8.191], [7.264, 2.389, 4.006], [9.011, 9.06, 3.684], [3.24, 9.498, 0.201], [2.316, 0.688, 8.378], [4.871, 2.909, 5.009], [5.26, 8.792, 7.881], [8.79, 3.159, 7.636], [1.355, 8.209, 1.561], [4.166, 1.761, 0.031], [9.541, 1.423, 5.257], [2.529, 4.398, 6.566], [2.755, 9.467, 6.371], [4.625, 7.779, 5.264]], "Si": [[2.471, 4.321, 3.026], [4.898, 4.523, 4.798], [6.811, 5.986, 6.532], [7.153, 9.187, 1.345], [8.641, 7.586, 3.082], [3.064, 6.234, 9.387], [4.958, 10.098, 2.924], [3.102, 0.622, 6.946], [5.418, 4.319, 2.012], [9.249, 4.407, 6.597], [2.964, 8.317, 1.213], [1.355, 8.935, 5.328]]}}, "structure_relaxed_by_dft": {"cubic_cell_side_angstrom": 10.368, "positions_angstrom": {"Al": [[6.164, 0.041, 7.668], [5.933, 2.051, 10.206], [8.744, 1.502, 6.808], [8.334, 0.422, 9.751], [3.496, 7.171, 4.049], [5.576, 7.157, 1.61], [9.502, 9.116, 7.927], [9.223, 7.159, 5.852], [0.651, 4.255, 9.709], [2.296, 1.189, 3.981], [6.08, 1.504, 5.0], [8.345, 3.395, 9.419], [10.303, 1.941, 1.093], [0.701, 1.401, 8.76], [8.921, 6.27, 8.867], [2.84, 0.66, 10.094], [0.738, 7.001, 3.061], [3.942, 8.147, 6.852], [0.911, 6.988, 7.845], [10.013, 2.845, 3.89], [9.736, 4.976, 1.549], [6.543, 7.984, 8.786], [3.759, 5.23, 7.277], [6.292, 8.413, 4.69], [9.793, 0.194, 3.938], [7.53, 4.195, 4.058], [7.901, 2.298, 2.206], [10.021, 8.211, 0.573], [4.287, 2.122, 1.776], [5.888, 5.085, 9.446], [1.676, 3.272, 5.697]], "N": [[7.007, 6.222, 8.366], [3.623, 0.807, 2.803], [9.629, 1.458, 2.674], [8.865, 4.009, 2.839], [4.17, 5.034, 9.028], [10.055, 7.792, 9.13], [4.148, 8.168, 2.505], [7.37, 7.461, 5.839], [8.633, 2.042, 0.237], [9.559, 0.558, 8.223], [1.152, 10.205, 4.301], [5.669, 10.128, 4.447], [3.733, 3.865, 1.999], [9.805, 5.875, 7.229], [5.934, 4.955, 3.497], [8.631, 9.451, 0.642], [9.236, 4.891, 10.008], [2.844, 7.009, 7.805], [6.049, 0.012, 1.669], [7.81, 4.769, 5.783], [1.658, 2.994, 3.815], [5.221, 5.369, 6.232], [6.087, 2.799, 1.554], [6.946, 7.859, 2.724], [9.556, 6.908, 1.804], [0.147, 8.411, 6.501], [1.807, 7.527, 4.469]], "O": [[3.44, 5.264, 4.137], [10.323, 3.764, 5.554], [1.139, 1.052, 0.118], [3.462, 6.95, 0.405], [6.575, 3.486, 9.306], [0.622, 3.596, 0.986], [7.072, 1.049, 6.491], [2.399, 1.629, 5.888], [5.827, 5.516, 0.901], [6.612, 0.754, 9.242], [6.3, 8.066, 0.202], [1.492, 5.754, 9.473], [0.89, 3.07, 8.496], [9.513, 6.666, 4.195], [4.633, 0.83, 7.179], [1.367, 5.436, 2.561], [7.7, 9.162, 8.168], [7.252, 2.38, 3.985], [8.963, 9.049, 3.721], [3.225, 9.451, 0.159], [2.299, 0.668, 8.352], [4.856, 2.893, 5.001], [5.25, 8.77, 7.857], [8.776, 3.16, 7.627], [1.352, 8.192, 1.564], [4.152, 1.759, 0.001], [9.524, 1.428, 5.26], [2.517, 4.413, 6.534], [2.764, 9.443, 6.343], [4.627, 7.758, 5.246]], "Si": [[2.461, 4.307, 3.011], [4.881, 4.509, 4.79], [6.795, 5.975, 6.512], [7.125, 9.167, 1.344], [8.617, 7.577, 3.084], [3.062, 6.211, 9.38], [4.926, 10.073, 2.908], [3.098, 0.614, 6.926], [5.408, 4.303, 2.008], [9.231, 4.406, 6.582], [2.959, 8.3, 1.212], [1.351, 8.911, 5.311]]}}, "run_times": ["melt and quench on the learned potential PET-MAD-S 1.6 (with VASP's single points, to correct its pressure), 6 runs (100 to 102 atoms): 4,621 to 5,449 s each on 4 vCPUs (AMD EPYC).", "r²SCAN+rVV10 relaxation in VASP, 6 runs (100 to 102 atoms): 217 to 422 s each on 16 vCPUs (AMD EPYC).", "r²SCAN response to a field in VASP, 4 runs (100 to 102 atoms): 542 to 831 s each on 16 vCPUs (AMD EPYC).", "r²SCAN+rVV10 force constants in VASP, 4 runs (100 to 102 atoms): 393 to 699 s each on 16 vCPUs (AMD EPYC).", "r²SCAN+rVV10 elastic constants in VASP, 6 runs (100 to 102 atoms): 526 to 967 s each on 16 vCPUs (AMD EPYC).", "HSE06 levels in VASP, 4 runs (100 to 102 atoms): 86 to 131 s each on 16 vCPUs (AMD EPYC).", "r²SCAN optical spectrum in VASP, 4 runs (100 to 102 atoms): 351 to 581 s each on 16 vCPUs (AMD EPYC)."]}